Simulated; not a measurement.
{"formula": "Fe15O16", "space_group": "C2/m", "property": "a calculation that gave no result", "of": {"calculation": "the spins' linear response", "settings": {"transition": "Curie", "functional": "r2SCAN"}}, "method": {"name": "the spins' linear response, for the crystal as relaxed in r²SCAN+U (U = 2.5 eV on Fe)", "program": "dft"}, "notes": ["The remaining notes are on the crystal's structure and ground state.", "In our tests on oxides, the gap in r²SCAN with a U missed measured ones by 0.5 eV on average, and was about as often too wide as too narrow.", "r²SCAN+U can choose the wrong magnetic order, or give one to a crystal that really has none.", "With a U, an order of the d orbitals can distort a crystal far more than it really does."], "caution": "The crystal's structure or ground state is in some doubt; see the notes after the results.", "structure": {"cell": {"a": 10.532, "b": 6.138, "c": 10.669, "beta": 107.6}, "sites": [["Fe", "2a", 0, 0, 0], ["Fe", "2b", 0, 0.5, 0], ["Fe", "2c", 0, 0, 0.5], ["Fe", "4e", 0.25, 0.25, 0], ["Fe", "4i", 0.246, 0, 0.7447], ["Fe", "4i", 0.2495, 0, 0.2338], ["Fe", "4i", 0.3173, 0, 0.467], ["Fe", "8j", 0.0026, 0.249, 0.2557], ["O", "4i", 0.1157, 0, 0.8568], ["O", "4i", 0.1257, 0, 0.3806], ["O", "4i", 0.3801, 0, 0.12], ["O", "4i", 0.3845, 0, 0.6513], ["O", "8j", 0.1299, 0.2392, 0.1189], ["O", "8j", 0.1322, 0.2614, 0.6268]], "relaxed_in": "r²SCAN+U (U = 2.5 eV on Fe)", "starting_structure": "a calculated one from the Materials Project"}, "ground_state": {"method": "r²SCAN+U", "program": "dft", "energy_above_hull_meV_per_atom": 57, "magnetic_order": "ferrimagnetic"}, "notes_on_the_results": {"notes": ["The calculation in r²SCAN gave no ordering temperature. The response leaves out the U with which the crystal was relaxed. In this calculation its electrons settled in a metallic state, which is probably not their lowest, so there are no values.", "The remaining notes are on the crystal's structure and ground state.", "The crystal's relaxation began in space group R-3m with 31 atoms in the primitive cell, and didn't keep that symmetry.", "The lowest calculated mixture of competing phases rests on the fitted energy of Fe, with which that metal's compounds are usually off by 0.1 eV for each of its atoms, and seldom by over 0.3. Alloys and other metal-rich compounds of Fe are left out in r²SCAN+U, and one of them might lower the mixture."]}, "run_times": {"this_calculation": ["r²SCAN single point (31 atoms, 63 k-points, spin-polarised, light settings): 3.5 min on 16 vCPUs (AMD EPYC)."]}}